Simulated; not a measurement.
{"formula": "BiScO3", "space_group": "C2/c", "property": "band gap under pressure", "method": {"name": "r²SCAN, from cells of slightly less and more volume with the shape and atoms relaxed, at 0 K", "program": "dft", "known_error": "In our tests of r²SCAN on nine mostly stiff crystals without moments, the gap's dE/d ln V was on average 1.0 eV from the measured one and its dE/dP 7 meV per GPa, though a soft crystal's error per GPa can be many times that."}, "notes": ["The slopes leave out spin–orbit coupling, which can change them.", "The remaining notes are on the crystal's structure and ground state.", "With spin–orbit coupling a gap in r²SCAN is usually too narrow, so it needn't be nearer the real one than the gap without."], "structure": {"cell": {"a": 9.889, "b": 5.833, "c": 10.063, "beta": 108.47}, "sites": [["Bi", "8f", 0.1354, 0.1826, 0.6337], ["Sc", "4c", 0.25, 0.25, 0], ["Sc", "4e", 0, 0.2479, 0.25], ["O", "8f", 0.0809, 0.182, 0.082], ["O", "8f", 0.1474, 0.0317, 0.8344], ["O", "8f", 0.1602, 0.4642, 0.3673]], "relaxed_in": "r²SCAN", "starting_structure": "a calculated one from the Materials Project"}, "values": {"gap_slope_with_pressure_meV_per_GPa": -27.6, "gap_slope_with_log_volume_eV": 2.61, "least_direct_gap_slope_with_log_volume_eV": 3.23, "hydrostatic_bulk_modulus_GPa": 94.6}, "ground_state": {"method": "r²SCAN", "program": "dft", "energy_above_hull_meV_per_atom": 25, "band_gap_eV": 3.23, "band_gap_with_spin_orbit_eV": 2.95, "magnetic_order": "none"}, "notes_on_the_results": {"notes": ["With 2% less and more volume (steps of 0.02 in ln V), and the shape and atoms relaxed, the pressure changes by +1.98 and −1.80 GPa, which is a bulk modulus of 94.6 GPa. Each 1% of volume changes a by 0.31%, b by 0.50% and c by 0.22%, and the angles too.", "The r²SCAN gap changes by −49 meV when squeezed and by +55 meV when stretched, so dE/d ln V is 2.61 eV and dE/dP is −27.6 meV per GPa.", "The least direct gap changes by −63 meV when squeezed and by +66 meV when stretched, so its dE/d ln V is 3.23 eV and its dE/dP is −34.1 meV per GPa.", "The remaining notes are on the crystal's structure and ground state.", "The crystal's relaxation began in space group Cc with 20 atoms in the primitive cell, and ended within 0.03 Å of the higher symmetry of space group C2/c.", "Without spin–orbit coupling, a wide gap in r²SCAN of an oxide of Bi is typically within about 10% of the measured edge of absorption."]}, "run_times": {"this_property": ["r²SCAN relaxation in a fixed cell, 7 runs (20 atoms, 192 k-points): from 17 s (1 step) to 2.3 min (6 steps) on 16 vCPUs, summing to 8.4 min.", "r²SCAN single point with band energies, 3 runs (20 atoms, 32 k-points): from 6 s (bands at 40 k-points) to 19 s (bands at 58 k-points) on 16 vCPUs, summing to 39 s.", "Together these used 2.4 vCPU-hours."]}}